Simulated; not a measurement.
{"material": "amorphous Si₉₃N₇ at 2.264 g/cm³", "nominal_atomic_percent": {"N": 7.0, "Si": 93.0}, "how_its_cells_were_made": "Learned potentials (NEPs) cooled 6 melts of about 101 atoms (starting temperature 2100 to 2200 K) at 3.6 to 60 K/ps, at the stated density. Of several coolings of each, the amorphous one of lowest energy was annealed by the learned potential PET-MAD. The amorphous ones were 2 from NEP89 and 4 from the NEP fitted to PBEsol. VASP, in r²SCAN+rVV10 without spin, then relaxed each glass's atoms at 0 K. Springs hindered gas molecules from forming while it was hot. The density is an input. So fast a quench leaves far more dangling bonds than a real film has, and the composition may really crystallise or unmix.", "cell": "Number 3 of 6. One cell's values scatter about the glass's.", "atoms_in_the_cell": {"N": 8, "Si": 95}, "structure": {"method": "A learned potential's quench, last relaxed in r²SCAN+rVV10 by our DFT code.", "cubic_cell_side_angstrom": 12.681, "positions_angstrom": {"N": [[4.98, 9.36, 5.28], [5.39, 4.18, 7.32], [2.87, 7.4, 4.63], [7.89, 5.26, 6.65], [5.3, 6.57, 5.91], [2.99, 4.8, 5.91], [5.23, 7.52, 3.29], [7.42, 4.21, 9.37]], "Si": [[12.57, 3.65, 2.74], [7.47, 11.45, 8.98], [1.8, 0.24, 3.49], [7.09, 3.16, 0.66], [0.6, 7.13, 2.15], [2.08, 12.08, 5.65], [9.69, 4.07, 0.36], [9.74, 6.45, 9.75], [9.33, 1.07, 2.58], [11.63, 11.16, 7.42], [0.64, 3.88, 0.56], [3.68, 2.53, 2.2], [2.87, 12.53, 0.0], [4.57, 7.74, 4.83], [8.73, 2.15, 12.02], [1.16, 2.36, 4.2], [4.62, 2.6, 7.3], [7.51, 5.86, 3.45], [6.25, 10.18, 4.28], [1.04, 10.22, 4.57], [7.76, 8.84, 11.22], [2.08, 5.69, 0.9], [10.33, 3.2, 2.41], [3.52, 3.33, 11.25], [8.06, 8.4, 6.71], [5.58, 12.0, 2.97], [2.55, 3.1, 6.1], [11.09, 7.15, 11.59], [7.38, 2.35, 2.95], [5.37, 1.49, 3.76], [8.36, 7.65, 2.21], [7.07, 6.51, 5.73], [10.71, 0.08, 4.18], [5.52, 11.89, 10.25], [12.5, 11.63, 3.03], [1.72, 10.46, 12.36], [2.06, 8.47, 3.43], [4.99, 8.75, 0.55], [7.9, 0.11, 7.03], [8.69, 2.21, 7.63], [5.35, 5.91, 2.62], [5.53, 6.4, 0.37], [10.74, 3.18, 6.77], [3.39, 11.76, 2.17], [3.0, 9.54, 1.52], [8.68, 3.02, 9.81], [4.32, 5.48, 6.83], [2.86, 6.74, 8.26], [2.46, 9.06, 7.84], [0.39, 0.36, 7.05], [3.4, 2.02, 9.25], [4.57, 9.88, 6.93], [12.35, 3.98, 8.35], [11.93, 1.65, 5.42], [6.16, 7.65, 9.86], [11.58, 4.88, 12.01], [1.34, 2.34, 8.07], [4.97, 2.58, 0.21], [2.21, 2.17, 0.21], [3.4, 12.3, 9.23], [4.04, 12.11, 6.92], [9.99, 7.95, 7.98], [6.11, 10.3, 11.97], [2.3, 5.71, 4.59], [7.63, 5.35, 12.59], [10.0, 10.83, 12.58], [10.85, 6.57, 4.95], [7.13, 4.07, 7.65], [0.02, 5.66, 3.87], [8.72, 3.99, 3.83], [6.26, 8.69, 2.49], [9.42, 4.84, 5.83], [2.09, 9.16, 10.29], [11.92, 7.4, 6.8], [12.24, 10.69, 0.8], [3.32, 4.78, 2.69], [9.21, 10.47, 10.35], [5.71, 0.88, 6.12], [0.37, 9.43, 6.6], [0.52, 6.24, 8.39], [9.71, 11.62, 5.97], [3.76, 7.42, 10.32], [8.58, 9.87, 5.0], [6.52, 9.35, 8.2], [11.56, 8.68, 1.81], [10.0, 8.42, 3.68], [12.64, 8.07, 10.05], [6.66, 11.93, 0.88], [10.7, 4.29, 9.93], [5.14, 0.39, 12.22], [3.66, 5.66, 11.82], [7.54, 5.73, 10.23], [8.83, 0.07, 0.55], [11.01, 9.68, 9.14], [9.38, 8.44, 0.24]]}}, "density": {"method": "It's an input.", "g_per_cm3": 2.26}, "pressure": {"method": "The static pressure at that density, in r²SCAN+rVV10 by our DFT code.", "known_error": "It was within 1.5 GPa of VASP's in 19 films. It depends on the quench, and isn't a prediction of a deposited film's stress.", "gpa": -0.5}, "thermal_conductivity": {"method": "Calculated by the harmonic theory of Allen and Feldman, in r²SCAN+rVV10 without spin, by our plane-wave PAW DFT code. That relaxed the cell's atoms again at its volume, to 0.003 eV/Å, and found its force constants by perturbation theory, at 500 eV and the k-point (¼, ¼, ¼). They were interpolated to 4×4×4 wavevectors. The long-ranged forces of the Born charges are left out in this cell, where the filled and empty levels at that k-point, which may be a defect's, lie within 0.5 eV, and the levels there are smeared by 0.05 eV. A mode's diffusivity sums its couplings to the others by the heat flux, and we gave that sum's delta function a Gaussian's standard deviation of 1.1 meV, which is four spacings of the lower half of the modes. The modes have Bose–Einstein statistics, and the structure is frozen at every temperature. Anharmonicity, the long free paths of sound waves, any electrons' heat and a film's interfaces are left out.", "known_error": "It failed its check, and can read far too low. For 17 films of silicon nitride, silicon and carbon at room temperature, it gave a median 0.7 of the measured value, and 0.4 to 1.0 for eight in ten. It told them apart no better than one constant does. Hydrogenated silicon came out at a third of the measured value, and a bulk diamond-like carbon at under a tenth. Three carbon films read 0.8 to 1.5 at room temperature, and 0.4 to 0.9 at 100 K.", "cautions": ["Some of these results are doubtful; see the notes after them."], "at_300_k_w_per_m_k": 0.715, "along_x_y_and_z_at_300_k_w_per_m_k": [0.795, 0.681, 0.668], "by_temperature_w_per_m_k": {"100 K": 0.426, "150 K": 0.562, "200 K": 0.64, "250 K": 0.686, "300 K": 0.715, "400 K": 0.747, "500 K": 0.763, "600 K": 0.772}, "notes_on_the_results": {"cautions": ["In this cell, halving or doubling the Gaussian changes the value at 100 K by 15%."]}}, "run_times": ["r²SCAN+rVV10 relaxation, perturbation theory and Allen–Feldman sums in our DFT code (103 atoms): 1,583 s on 16 vCPUs (AMD EPYC)."]}